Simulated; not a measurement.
{"formula": "C18H24CuN2O16S2", "space_group": "P-1", "property": "Bader charges", "method": {"name": "r²SCAN+rVV10, with Bader's analysis of the density", "program": "our DFT code", "known_error": "In our tests on over 100 crystals, our DFT code's and VASP's mean charges of an element differed by 0.01 e in the median, and by about 0.3 e at most, in perchlorates, where our DFT code's match a calculation with all the electrons."}, "notes": ["Sites are numbered by element in the order of the structure's list, and are given only where an element's atoms differ by 0.05 e or more.", "A Bader charge is not an oxidation state: in a salt it's usually smaller, and in an alloy it also counts how the atoms share the space.", "Our own script averages the atoms' charges, and gives any maximum of the density on a bond between two like atoms of a non-metal or metalloid to those atoms.", "The remaining notes are on the crystal's structure and ground state.", "r²SCAN binds monovalent Cu in oxides too weakly against divalent Cu and the metal, by about 0.1 eV for each Cu atom in our test against measurement. So it makes Cu₂O unstable against CuO and Cu, though the real one is stable.", "Without a U, the gap in r²SCAN+rVV10 of a compound with moments on an open d shell can be several times too narrow.", "r²SCAN+rVV10 can choose the wrong magnetic order, or give one to a crystal that really has none."], "caution": "The crystal's structure or ground state is in some doubt; see the notes after the results.", "values": {"mean_charges_e": {"N": -1.42, "H": 0.36, "Cu": 1.29, "C": 0.39, "O": -1.28, "S": 3.21}, "charges_of_unlike_sites_e": {"H1": 0.11, "H2": 0.49, "H3": 0.12, "H4": 0.09, "H5": 0.64, "H6": 0.12, "H7": 0.63, "H8": 0.08, "H9": 0.66, "H10": 0.64, "H11": 0.12, "H12": 0.62, "C1": 1.75, "C2": -0.01, "C3": -0.01, "C4": 0.31, "C5": -0.21, "C6": 0.0, "C7": 0.0, "C8": 0.01, "C9": 1.65, "O1": -1.39, "O2": -1.24, "O3": -1.28, "O4": -1.22, "O5": -1.25, "O6": -1.23, "O7": -1.23, "O8": -1.39}, "mean_basin_volumes_Å3": {"N": 14.3, "H": 3.9, "Cu": 9.5, "C": 9.0, "O": 16.6, "S": 5.5}}, "structure": {"cell": {"a": 5.095, "b": 5.437, "c": 20.938, "alpha": 84.3, "beta": 88.91, "gamma": 84.54}, "sites": [["N", "2i", 0.1334, 0.5624, 0.1903], ["H", "2i", 0.0183, 0.5306, 0.3597], ["H", "2i", 0.0638, 0.4258, 0.7996], ["H", "2i", 0.0836, 0.1652, 0.441], ["H", "2i", 0.2752, 0.18, 0.1952], ["H", "2i", 0.2508, 0.6393, 0.9711], ["H", "2i", 0.2087, 0.0859, 0.6575], ["H", "2i", 0.2736, 0.2917, 0.9035], ["H", "2i", 0.2745, 0.7297, 0.7386], ["H", "2i", 0.3201, 0.5103, 0.5322], ["H", "2i", 0.4044, 0.7335, 0.0293], ["H", "2i", 0.4367, 0.3803, 0.1392], ["H", "2i", 0.4693, 0.047, 0.9109], ["Cu", "1a", 0, 0, 0], ["C", "2i", 0.0678, 0.2803, 0.109], ["C", "2i", 0.1862, 0.3947, 0.3562], ["C", "2i", 0.223, 0.1917, 0.4017], ["C", "2i", 0.2456, 0.3447, 0.1604], ["C", "2i", 0.3677, 0.4214, 0.3059], ["C", "2i", 0.3775, 0.9521, 0.6533], ["C", "2i", 0.4402, 1.0172, 0.3966], ["C", "2i", 0.4139, 0.7501, 0.6992], ["C", "2i", 0.4686, 0.7953, 0.4437], ["O", "2i", 0.1406, 0.8642, 0.2695], ["O", "2i", 0.1721, 0.1201, 0.0737], ["O", "2i", 0.1639, 0.6214, 0.8947], ["O", "2i", 0.2314, 0.6889, 0.0153], ["O", "2i", 0.3031, 0.7577, 0.4865], ["O", "2i", 0.3478, 0.1565, 0.9339], ["O", "2i", 0.3205, 0.3573, 0.5643], ["O", "2i", 0.4424, 0.2852, 0.7848], ["S", "2i", 0.306, 0.6667, 0.2443]], "relaxed_in": "r²SCAN+rVV10", "starting_structure": "a measured one from the Crystallography Open Database"}, "ground_state": {"method": "r²SCAN+rVV10", "program": "our DFT code", "energy_above_hull_meV_per_atom": 182, "magnetic_order": "ferromagnetic", "kind_of_order_is_decided_in_this_method": false}, "notes_on_the_results": {"notes": ["The remaining notes are on the crystal's structure and ground state.", "Its volume ends 7% smaller than in the measured structure from which it began. The calculation leaves out thermal and zero-point expansion.", "The magnetic order is undecided, since the lowest states are too close to rank with confidence.", "The gap depends on the order: in r²SCAN+rVV10 and on the same k-points, another state, with opposed spins and no net moment, has a gap that is 0.10 eV wider."]}, "run_times": {"this_property": ["Our DFT code, r²SCAN+rVV10 single point with Bader charges (63 atoms, 72 k-points, spin-polarised): 2.5 min on 16 vCPUs (Intel Xeon)."]}}